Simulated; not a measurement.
{"formula": "CaMg2CuAu4", "space_group": "R-3m", "property": "relaxed structure and formation energy", "method": {"name": "r²SCAN", "program": "dft", "known_error": "On alloys and other crystals with few anions or none in our tests, it missed measured formation enthalpies by 0.05 eV per atom and volumes by 1.5% on average. Its competing phases and elements may have used any of our builds. Put on one zero, their energies agreed within 0.13 meV per atom in nine of ten, but about one magnetic run in fifty ended in another state."}, "notes": ["A learned potential took the relaxation's first steps, and DFT finished it. No distortion of lower symmetry was looked for, except any that an order of spins or orbitals brings, so the crystal may be unstable against one.", "The values with spin–orbit coupling rest on a further run, with no atom moved. All the others leave it out.", "The hull is built from a list of measured and predicted phases of these elements, in the same method. Most of those were relaxed by a learned potential and then loosely by DFT, which in a few left the potential's cell as it was.", "In our tests the cohesive energies of 22 transition metals missed by 0.4 eV per atom on average, and a compound carries its elements' errors in proportion.", "The states at the Fermi level are averaged over about 0.1 eV.", "A label such as Au1 counts that element's sites, in the structure's order.", "The formation energy is relative to fcc Ca, hcp Mg, fcc Cu and fcc Au.", "Our list of phases has no other structure of this formula, so none was compared."], "structure": {"cell": {"a": 4.537, "c": 25.484}, "sites": [["Ca", "3a", 0, 0, 0], ["Mg", "6c", 0, 0, 0.2383], ["Cu", "3b", 0, 0, 0.5], ["Au", "6c", 0, 0, 0.1296], ["Au", "6c", 0, 0, 0.3981]], "relaxed_in": "r²SCAN", "before_relaxation": {"source": "a calculated one from the Alexandria database", "space_group": "R-3m", "cell": {"a": 4.555, "c": 26.323}, "sites": [["Ca", "3a", 0, 0, 0], ["Mg", "6c", 0, 0, 0.2367], ["Cu", "3b", 0, 0, 0.5], ["Au", "6c", 0, 0, 0.1302], ["Au", "6c", 0, 0, 0.3985]]}}, "values": {"formation_energy_eV_per_atom": -0.503, "energy_above_hull_meV_per_atom": 89, "cohesive_energy_eV_per_atom": 3.39, "band_gap_eV": 0.0, "states_at_fermi_level_per_eV_per_atom": 0.29, "unenhanced_sommerfeld_coefficient_mJ_per_K2_per_mol_of_atoms": 0.69, "density_g_per_cm3": 10.31, "volume_Å3_per_atom": 18.93, "magnetic_order": "none", "formation_energy_with_spin_orbit_eV_per_atom": -0.51, "band_gap_with_spin_orbit_eV": 0.0, "states_at_fermi_level_with_spin_orbit_per_eV_per_atom": 0.26, "dimensions_of_bonding": 3, "is_polar": false, "nearest_neighbours_Å": {"Cu–Au": 2.6, "Mg–Au": 2.73, "Ca–Au": 3.1}, "neighbours": {"Ca": "8 Au (6 at 3.10 and 2 at 3.30 Å) and 6 Mg at 3.57 Å", "Mg": "7 Au (3 at 2.73, 3 at 2.76 and 1 at 2.77 Å), 3 Cu at 3.19 Å and 3 Ca at 3.57 Å", "Cu": "8 Au (2 at 2.60 and 6 at 2.78 Å)", "Au1": "4 Mg (3 at 2.76 and 1 at 2.77 Å), 3 Cu at 2.78 Å, 6 Au (3 at 3.10 and 3 at 3.23 Å) and 1 Ca at 3.30 Å", "Au2": "1 Cu at 2.60 Å, 3 Mg at 2.73 Å, 3 Ca at 3.10 Å and 3 Au at 3.10 Å"}, "lowest_mixture_of_other_formulas": [{"formula": "MgAu", "space_group": "Pm-3m", "share_of_atoms": 0.5, "formation_energy_eV_per_atom": -0.61, "structure_is_from": "the Materials Project"}, {"formula": "CaAu2", "space_group": "Imma", "share_of_atoms": 0.375, "formation_energy_eV_per_atom": -0.763, "structure_is_from": "the Materials Project"}, {"formula": "Cu", "share_of_atoms": 0.125}], "energy_above_that_mixture_meV_per_atom": 89}, "notes_on_the_results": {"notes": ["No lower state came from starting with parallel spins."]}, "run_times": {"relaxation_and_ground_state": ["The learned potential PET-MAD, first guess at the structure, which DFT may not use (8 atoms): 13 s on 4 vCPUs (AMD EPYC).", "r²SCAN single point, 5 runs (8 atoms): from 6 s (64 k-points, spin-polarised) to 17 s (722 k-points) on 4 vCPUs (AMD EPYC), summing to 54 s.", "r²SCAN relaxation (8 atoms, 256 k-points, 6 steps): 17 s on 4 vCPUs (AMD EPYC).", "r²SCAN single point with band energies (8 atoms, 338 k-points, bands at 156 k-points): 10 s on 16 vCPUs (AMD EPYC).", "r²SCAN single point with density of states (8 atoms, 196 k-points, 1,568-point k-mesh for the density of states): 10 s on 16 vCPUs (AMD EPYC).", "r²SCAN+SOC single point with density of states (8 atoms, 196 k-points, 1,568-point k-mesh for the density of states): 25 s on 16 vCPUs (AMD EPYC).", "Together these used 18 vCPU-minutes."]}}